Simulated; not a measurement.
{"formula": "CdMn3Cl8", "space_group": "R-3m", "property": "orbital make-up of the electronic states", "method": {"name": "r²SCAN+U+rVV10 (U = 1.7 eV on Mn), with Löwdin's projections of the states", "program": "our DFT code", "known_error": "In our tests on eleven compounds of Cr to Ni, VASP's U, which acts on other orbitals than our DFT code's, gave the d states 1 to 9 points more of the valence edge, in one made the lowest empty state another band's, and moved the d states' centre up by up to 0.4 eV and the anion's p down by up to 0.6 in the five where those were compared, while another choice of orbitals often changes a share by 10 to 60% of itself."}, "notes": ["Our DFT code projects the states on free atoms' orbitals, made orthogonal by Löwdin's method, and our own script averages over energy, so counts and shares are approximate.", "A shell's centre is the mean energy of the middle 80% of its filled states, over all its element's atoms, and its marks are the means around their 10% and 90% points. Its count includes its share of the bonds, so a formally empty shell has one too.", "In our tests against measurement (in arXiv:1505.05245 and arXiv:2007.11150), r²SCAN put the d states of Zn and Cd 1.6 to 3.2 eV too high.", "Energies are from the valence-band top, and states are counted down to −12 eV, or −17 for Cd 4d and Cl 3p. A shell may have gaps between its marks, so its centre is a mean and needn't be a level. Weight in a distant band can pull a mark far out, and the centre too.", "The U lowers the filled states of the shell that it acts on and raises the empty ones, so these figures depend on its size.", "The shares of the highest filled and the lowest empty state are means over any states that are degenerate with them. Those within 0.3 eV can differ, since a flatter band nearby can outweigh that state.", "The remaining notes are on the crystal's structure and ground state.", "In our tests on five chlorides and bromides, the gap in r²SCAN with a U was up to 1.5 eV too narrow.", "r²SCAN+U+rVV10 can choose the wrong magnetic order, or give one to a crystal that really has none."], "caution": "Some of these results are doubtful; see the notes after them.", "structure": {"cell": {"a": 7.459, "c": 17.439}, "sites": [["Cd", "3a", 0, 0, 0], ["Mn", "9e", 0.5, 0, 0], ["Cl", "6c", 0, 0, 0.2538], ["Cl", "18h", 0.1621, 0.8379, 0.5861]], "relaxed_in": "r²SCAN+U+rVV10 (U = 1.7 eV on Mn)", "starting_structure": "a calculated one from the Alexandria database"}, "values": {"filled_shells": {"Cd 4d": {"electrons_per_atom": 10.0, "centre_eV": -7.25, "lower_mark_eV": -7.4, "upper_mark_eV": -6.6}, "Mn 3d": {"electrons_per_atom": 5.2, "centre_eV": -2.75, "lower_mark_eV": -4.1, "upper_mark_eV": -0.6}, "Cl 3p": {"electrons_per_atom": 5.6, "centre_eV": -2.45, "lower_mark_eV": -4.1, "upper_mark_eV": -0.8}}, "shares_within_0.3_eV_of_the_valence_band_top_percent": {"Cl 3p": 65, "Mn 3d": 34, "the rest": 1}, "shares_within_0.3_eV_of_the_conduction_band_bottom_percent": {"Mn 3d": 39, "Cl 3p": 9, "the rest": 52}, "shares_of_the_highest_filled_state_percent": {"Cl 3p": 67, "Mn 3d": 33}, "shares_of_the_lowest_empty_state_percent": {"Mn 3d": 22, "Cl 3p": 11, "the rest": 67}}, "ground_state": {"method": "r²SCAN+U+rVV10", "program": "our DFT code", "energy_above_hull_meV_per_atom": 3, "magnetic_order": "antiferromagnetic"}, "notes_on_the_results": {"notes": ["The rest of the states lies in shells that aren't named, such as most elements' outer s, or in no orbital, as between the atoms. At the conduction-band bottom it is so large that the named shells are a poor description. Most metals' empty p shells aren't projected on, so their neighbours' counts and shares take in part of that weight.", "The remaining notes are on the crystal's structure and ground state.", "The crystal's relaxation began in space group C2/m with 12 atoms in the primitive cell, and ended within 0.03 Å of the higher symmetry of space group R-3m."]}, "run_times": {"this_property": ["Our DFT code, r²SCAN+U+rVV10 single point with density of states (24 atoms, 48 k-points, 405-point k-mesh for the density of states, spin-polarised): 66 s on 16 vCPUs (AMD EPYC)."]}}